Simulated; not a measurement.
{"formula": "Sr3Ca5", "space_group": "Cmmm", "property": "relaxed structure and formation energy", "method": {"name": "r²SCAN", "program": "dft", "known_error": "On alloys and other crystals with few anions or none in our tests, it missed measured formation enthalpies by 0.05 eV per atom and volumes by 1.5% on average. Its competing phases and elements may have used any of our builds. Put on one zero, their energies agreed within 0.13 meV per atom in nine of ten, but about one magnetic run in fifty ended in another state."}, "notes": ["A learned potential took the relaxation's first steps, and DFT finished it. No distortion of lower symmetry was looked for, except any that an order of spins or orbitals brings, so the crystal may be unstable against one.", "The hull is built from a list of measured and predicted phases of these elements, in the same method. Most of those were relaxed by a learned potential and then loosely by DFT, which in a few left the potential's cell as it was.", "The states at the Fermi level are averaged over about 0.1 eV.", "A label such as Sr1 counts that element's sites, in the structure's order.", "The formation energy is relative to fcc Sr (ferromagnetic in r²SCAN, unlike the real metal; the moments lower that metal by about 8 meV per Sr atom) and fcc Ca.", "Our list of phases has no other structure of this formula, so none was compared."], "caution": "Some of these results are doubtful; see the notes after them.", "values": {"formation_energy_eV_per_atom": 0.019, "energy_above_hull_meV_per_atom": 25, "cohesive_energy_eV_per_atom": 1.96, "band_gap_eV": 0.0, "states_at_fermi_level_per_eV_per_atom": 1.17, "unenhanced_sommerfeld_coefficient_mJ_per_K2_per_mol_of_atoms": 2.75, "density_g_per_cm3": 2.01, "volume_Å3_per_atom": 47.91, "magnetic_order": "ferromagnetic", "kind_of_order_is_decided_in_this_method": false, "net_moment_μB_per_formula_unit": 0.71, "dimensions_of_bonding": 3, "is_polar": false, "nearest_neighbours_Å": {"Sr–Ca": 4.01, "Ca–Ca": 4.03}, "neighbours": {"Sr1": "8 Ca (4 at 4.09 and 4 at 4.10 Å) and 4 Sr at 4.12 Å [cuboctahedron]", "Sr2": "10 Ca at 4.01 to 4.16 Å and 2 Sr at 4.12 Å [cuboctahedron]", "Ca1": "8 Ca (4 at 4.03 and 4 at 4.09 Å) and 4 Sr at 4.05 Å [cuboctahedron]", "Ca2": "6 Sr (4 at 4.06 and 2 at 4.09 Å) and 6 Ca (4 at 4.08 and 2 at 4.09 Å) [cuboctahedron]", "Ca3": "6 Sr (2 at 4.01, 2 at 4.10 and 2 at 4.16 Å) and 6 Ca (2 at 4.03 and 4 at 4.08 Å) [cuboctahedron]"}, "lowest_mixture_of_other_formulas": [{"formula": "Sr2Ca", "space_group": "P-3m1", "share_of_atoms": 0.562, "formation_energy_eV_per_atom": -0.01, "structure_is_from": "our own calculations"}, {"formula": "Ca", "share_of_atoms": 0.438}], "energy_above_that_mixture_meV_per_atom": 25}, "structure": {"cell": {"a": 11.506, "b": 11.603, "c": 5.742}, "sites": [["Sr", "2a", 0, 0, 0], ["Sr", "4j", 0, 0.2542, 0.5], ["Ca", "2b", 0.5, 0, 0], ["Ca", "4e", 0.25, 0.25, 0], ["Ca", "4h", 0.2545, 0, 0.5]], "relaxed_in": "r²SCAN", "before_relaxation": {"source": "a calculated one from the Alexandria database", "space_group": "Cmmm", "cell": {"a": 11.468, "b": 11.503, "c": 5.635}, "sites": [["Sr", "2a", 0, 0, 0], ["Sr", "4j", 0, 0.2541, 0.5], ["Ca", "2b", 0.5, 0, 0], ["Ca", "4e", 0.25, 0.25, 0], ["Ca", "4h", 0.2543, 0, 0.5]]}}, "notes_on_the_results": {"notes": ["The relaxed crystal is itself among the listed phases, one from Alexandria.", "The magnetic order is undecided, since the lowest states are too close to rank with confidence. DFT often gives a metal weak moments that the real one lacks, so this one's may not be real."]}, "run_times": {"relaxation_and_ground_state": ["The learned potential PET-MAD, first guess at the structure, which DFT may not use (8 atoms): 14 s on 4 vCPUs (AMD EPYC).", "r²SCAN single point, 9 runs (8 atoms): from 10 s (96 k-points, light settings) to 41 s (90 k-points, spin-polarised, light settings) on 4 vCPUs (AMD EPYC), summing to 3.0 min.", "r²SCAN single point, 4 runs (16 atoms, spin-polarised, light settings): from 13 s (54 k-points) to 27 s (48 k-points) on 16 vCPUs (AMD EPYC), summing to 73 s.", "r²SCAN relaxation, 4 runs (8 atoms): from 19 s (216 k-points, 5 steps) to 56 s (216 k-points, spin-polarised, 5 steps) on 16 vCPUs (AMD EPYC), summing to 2.2 min.", "r²SCAN single point with band energies (8 atoms, 216 k-points, bands at 97 k-points, spin-polarised): 35 s on 16 vCPUs (AMD EPYC).", "Together these used 76 vCPU-minutes."]}}